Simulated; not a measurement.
{"formula": "AgCuSe", "space_group": "Cm", "property": "spin–orbit splittings at the band edges", "method": {"name": "r²SCAN with spin–orbit coupling", "program": "dft", "known_error": "In our tests on 11 semiconductors with no atom heavier than tellurium, r²SCAN's split-off energies were typically 5% under the measured ones (in Carrier and Wei, arXiv:cond-mat/0403409), while its gaps are usually too narrow, and its spin splittings have had only one test against measurement (Sakano et al., arXiv:1205.3005)."}, "notes": ["The bands, and so the gap, were made self-consistent with spin–orbit coupling, with no atom moved.", "Coordinates of k are in the reciprocal axes of the conventional cell.", "The remaining notes are on the crystal's structure and ground state.", "r²SCAN+rVV10 puts Cu's and Ag's filled d levels too high, so such a compound's gap is typically 0.6 to 1.1 eV too narrow, and can close."], "caution": "Some of these results are doubtful; see the notes after them.", "values": {"r²SCAN_gap_without_the_coupling_eV": 0.52, "r²SCAN_gap_with_the_coupling_eV": 0.51, "valence_top_at": "near k = (0.72, 0, 0.08)", "conduction_bottom_at": "near k = (0.01, 0.01, 0)", "valence_spin_splitting_meV": 4, "conduction_spin_splitting_meV": 8, "conduction_spin_splitting_coefficient_α_eV_Å": 0.36}, "structure": {"cell": {"a": 8.684, "b": 4.201, "c": 7.706, "beta": 120.92}, "sites": [["Ag", "2a", 0, 0, 0], ["Ag", "2a", 0.2197, 0, 0.8228], ["Cu", "2a", 0.4972, 0, 0.7479], ["Cu", "2a", 0.7098, 0, 0.5901], ["Se", "2a", 0.2161, 0, 0.464], ["Se", "2a", 0.7366, 0, 0.0749]], "relaxed_in": "r²SCAN+rVV10", "starting_structure": "a calculated one from the Alexandria database"}, "ground_state": {"method": "r²SCAN+rVV10", "program": "dft", "energy_above_hull_meV_per_atom": 64, "magnetic_order": "none"}, "notes_on_the_results": {"notes": ["r²SCAN's gap with the coupling, 0.51 eV, is well under HSE06's with spin–orbit coupling, 1.07, which can make the spin splittings many times too large.", "Without the coupling, neither edge is a threefold level that lies clear of the other bands, so no split-off energy is given.", "Spins at the valence edge: the band's two branches lie 4.5 meV apart. The edge is a valley away from the k-points at which time reversal makes them meet, so it has no linear coefficient. Of such points the band comes nearest to the edge at the zone-boundary point k = (1, 0, 0), 2.8 meV lower, near which its branches part by 2αk, with α of 0.08 eV Å along [0 1 0] and next to nothing across it.", "Spins at the conduction edge: the band's two branches lie 7.6 meV apart. The edge lies 0.012 Å⁻¹ from Γ, where time reversal makes them meet, and 1.3 meV lower than the band there. Near Γ they part by 2αk, with a linear coefficient α of 0.36 eV Å along [0 1 0], 0.13 roughly along [2 0 1], and next to nothing at right angles to both. The spins mix Rashba's pattern with Dresselhaus's. Their component along any one axis makes up at most 89% of their squared length, with each direction of k weighted by its splitting squared. Rashba's pattern makes up 81% of the spins' squared length, with the same weights.", "The remaining notes are on the crystal's structure and ground state.", "Another structure of this formula, one from Alexandria in space group C2/m, lies 41 meV per atom below the crystal."]}, "run_times": {"this_property": ["r²SCAN single point, 2 runs (6 atoms): 10 s (81 k-points) and 23 s (324 k-points) on 4 vCPUs (AMD EPYC).", "r²SCAN single point with band energies (6 atoms, 200 k-points, bands at 312 k-points): 13 s on 16 vCPUs (AMD EPYC).", "r²SCAN single point with band energies (6 atoms, 200 k-points, bands at 40 k-points): 19 s on 4 vCPUs (AMD EPYC).", "r²SCAN+SOC single point with band energies (6 atoms, 120 k-points, with a search for the band edges over many further k-points): 18 s on 16 vCPUs (AMD EPYC).", "Together these used 12 vCPU-minutes."]}}